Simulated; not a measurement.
{"material": "amorphous Al₀.₉Si₀.₁O₁.₃₃N₀.₁₅ on 4H-SiC", "family": "amorphous insulators on GaN and silicon carbide", "design": {"channel": "4H-SiC", "host": "Al", "guest": "Si", "share": 0.1, "nitrogen": 0.1}, "what": "one periodic stack of amorphous Al₀.₉Si₀.₁O₁.₃₃N₀.₁₅ and 4H-SiC(0001), with two interfaces", "formula": "Al42C120H24N8O73Si125", "method": "Quenched from the melt with the learned potential PET-MAD, and partly relaxed in r²SCAN with the channel's inner planes held. The barriers use this stack's line-up, HSE06 edges for the channel, and dielectric-dependent PBE0 edges for the vibrating glass. The channel is two mirrored halves, whose backs are capped with hydrogen and face each other across a gap.", "check_against_measurements": {"summary": "Barriers for holes were compared with 18 photoemission values from three groups, mostly of simple oxides on GaN. A change of insulator within one group's values was 0.63 eV off, against 1.03 eV for predicting no change, but among the metal oxides alone it was hardly better than predicting no change. Barriers for electrons failed the same check (1.6 eV off, no better than no change), and oxynitrides, the interface's own dipole and the other properties are unchecked.", "properties": {"barrier for holes": {"bar": "missed, with an error in a change of 0.63 eV, where 0.5 was allowed and predicting no change gives 1.03", "least_change_taken_as_resolved": "0.65 eV"}}, "failed": {"barrier for electrons": "an error in a change of 1.63 eV, against a bar of 0.50 and 1.60 for predicting no change"}}, "caveats": ["The hybrid's gaps of these glasses can miss those of real films by about 2 eV either way. Silica's is 9.9 eV against a measured 8.9 (Afanas'ev and Stesmans, 2000), and MgO's barriers on GaN are 2.3 eV for holes and 0.1 for electrons, against a measured 1.2 and 2.8 (Supardan and colleagues, 2019)."], "caution": "Some of these results are doubtful; see the notes after them.", "against_photoemission": "This very pair wasn't compared. In the check's Al₂O₃ on 4H-SiC, the insulator's conduction edge over the channel's valence edge is 0.82 eV below one group's measured value, and the barrier for holes is 0.71 eV above one group's measured value. Nitrogen moves the valence edge, and this design may miss by another amount.", "quench_ps": 13.8, "barriers_ev": {"electrons": 1.007, "holes": 2.435}, "r2scan_gap_at_one_k_point_ev": 2.259, "largest_force_left_ev_angstrom": 0.05, "structure_from_learned_potential": {"lattice_angstrom": [[9.228, 5.328, 0.0], [-9.228, 5.328, 0.0], [0.0, 0.0, 44.748]], "sites_fractional": [["Si", 0.0044, 0.5044, 0.6127], ["Si", 0.1756, 0.8404, 0.6134], ["Si", 0.0022, 0.0051, 0.6131], ["Si", 0.17, 0.3342, 0.6152], ["Si", 0.3436, 0.6728, 0.613], ["Si", 0.338, 0.1703, 0.6116], ["Si", 0.5007, 0.501, 0.6128], ["Si", 0.6728, 0.8421, 0.6131], ["Si", 0.5047, 0.0077, 0.6116], ["Si", 0.6732, 0.3406, 0.612], ["Si", 0.8382, 0.6639, 0.6143], ["Si", 0.8348, 0.1734, 0.6104], ["C", 0.1734, 0.6706, 0.5997], ["C", 0.3387, 0.0054, 0.5975], ["C", 0.1694, 0.1685, 0.5989], ["C", 0.3356, 0.5027, 0.5989], ["C", 0.5057, 0.84, 0.5987], ["C", 0.5045, 0.3381, 0.5983], ["C", 0.6704, 0.6707, 0.6009], ["C", 0.8368, 0.0045, 0.598], ["C", 0.6684, 0.1725, 0.5974], ["C", 0.8384, 0.5027, 0.5973], ["C", 0.0027, 0.8359, 0.6004], ["C", 0.0053, 0.3377, 0.599], ["Si", 0.1678, 0.6671, 0.5568], ["Si", 0.3341, 0.0008, 0.5558], ["Si", 0.1668, 0.1669, 0.5565], ["Si", 0.3331, 0.5, 0.5566], ["Si", 0.5007, 0.8342, 0.5562], ["Si", 0.5008, 0.3342, 0.5561], ["Si", 0.6674, 0.6674, 0.5571], ["Si", 0.8339, 0.0004, 0.556], ["Si", 0.6666, 0.1678, 0.5556], ["Si", 0.8341, 0.5003, 0.5559], ["Si", 0.0003, 0.8336, 0.5571], ["Si", 0.0015, 0.3344, 0.5565], ["C", 0.1667, 0.5, 0.5422], ["C", 0.3333, 0.8333, 0.5422], ["C", 0.1667, 1.0, 0.5422], ["C", 0.3333, 0.3333, 0.5422], ["C", 0.5, 0.6667, 0.5422], ["C", 0.5, 0.1667, 0.5422], ["C", 0.6667, 0.5, 0.5422], ["C", 0.8333, 0.8333, 0.5422], ["C", 0.6667, 1.0, 0.5422], ["C", 0.8333, 0.3333, 0.5422], ["C", 0.0, 0.6667, 0.5422], ["C", 0.0, 0.1667, 0.5422], ["Si", 0.1667, 0.5, 0.4999], ["Si", 0.3333, 0.8333, 0.4999], ["Si", 0.1667, 1.0, 0.4999], ["Si", 0.3333, 0.3333, 0.4999], ["Si", 0.5, 0.6667, 0.4999], ["Si", 0.5, 0.1667, 0.4999], ["Si", 0.6667, 0.5, 0.4999], ["Si", 0.8333, 0.8333, 0.4999], ["Si", 0.6667, 1.0, 0.4999], ["Si", 0.8333, 0.3333, 0.4999], ["Si", 0.0, 0.6667, 0.4999], ["Si", 0.0, 0.1667, 0.4999], ["C", 0.1667, 0.6667, 0.4858], ["C", 0.3333, 0.0, 0.4858], ["C", 0.1667, 0.1667, 0.4858], ["C", 0.3333, 0.5, 0.4858], ["C", 0.5, 0.8333, 0.4858], ["C", 0.5, 0.3333, 0.4858], ["C", 0.6667, 0.6667, 0.4858], ["C", 0.8333, 0.0, 0.4858], ["C", 0.6667, 0.1667, 0.4858], ["C", 0.8333, 0.5, 0.4858], ["C", 0.0, 0.8333, 0.4858], ["C", 0.0, 0.3333, 0.4858], ["Si", 0.1667, 0.6667, 0.4436], ["Si", 0.3333, 0.0, 0.4436], ["Si", 0.1667, 0.1667, 0.4436], ["Si", 0.3333, 0.5, 0.4436], ["Si", 0.5, 0.8333, 0.4436], ["Si", 0.5, 0.3333, 0.4436], ["Si", 0.6667, 0.6667, 0.4436], ["Si", 0.8333, 0.0, 0.4436], ["Si", 0.6667, 0.1667, 0.4436], ["Si", 0.8333, 0.5, 0.4436], ["Si", 0.0, 0.8333, 0.4436], ["Si", 0.0, 0.3333, 0.4436], ["C", 1.0, 0.5, 0.4297], ["C", 0.1667, 0.8333, 0.4297], ["C", 0.0, 0.0, 0.4297], ["C", 0.1667, 0.3333, 0.4297], ["C", 0.3333, 0.6667, 0.4297], ["C", 0.3333, 0.1667, 0.4297], ["C", 0.5, 0.5, 0.4297], ["C", 0.6667, 0.8333, 0.4297], ["C", 0.5, 1.0, 0.4297], ["C", 0.6667, 0.3333, 0.4297], ["C", 0.8333, 0.6667, 0.4297], ["C", 0.8333, 0.1667, 0.4297], ["Si", 1.0, 0.5, 0.3873], ["Si", 0.1667, 0.8333, 0.3873], ["Si", 0.0, 0.0, 0.3873], ["Si", 0.1667, 0.3333, 0.3873], ["Si", 0.3333, 0.6667, 0.3873], ["Si", 0.3333, 0.1667, 0.3873], ["Si", 0.5, 0.5, 0.3873], ["Si", 0.6667, 0.8333, 0.3873], ["Si", 0.5, 1.0, 0.3873], ["Si", 0.6667, 0.3333, 0.3873], ["Si", 0.8333, 0.6667, 0.3873], ["Si", 0.8333, 0.1667, 0.3873], ["C", 0.1667, 0.6667, 0.3733], ["C", 0.3333, 0.0, 0.3733], ["C", 0.1667, 0.1667, 0.3733], ["C", 0.3333, 0.5, 0.3733], ["C", 0.5, 0.8333, 0.3733], ["C", 0.5, 0.3333, 0.3733], ["C", 0.6667, 0.6667, 0.3733], ["C", 0.8333, 0.0, 0.3733], ["C", 0.6667, 0.1667, 0.3733], ["C", 0.8333, 0.5, 0.3733], ["C", 0.0, 0.8333, 0.3733], ["C", 0.0, 0.3333, 0.3733], ["H", 0.1667, 0.6667, 0.3493], ["H", 0.3333, 0.0, 0.3493], ["H", 0.1667, 0.1667, 0.3493], ["H", 0.3333, 0.5, 0.3493], ["H", 0.5, 0.8333, 0.3493], ["H", 0.5, 0.3333, 0.3493], ["H", 0.6667, 0.6667, 0.3493], ["H", 0.8333, 0.0, 0.3493], ["H", 0.6667, 0.1667, 0.3493], ["H", 0.8333, 0.5, 0.3493], ["H", 0.0, 0.8333, 0.3493], ["H", 0.0, 0.3333, 0.3493], ["Si", 0.9845, 0.4981, 0.9991], ["Si", 0.1665, 0.8338, 0.9988], ["Si", 0.9982, 0.002, 0.0017], ["Si", 0.1582, 0.3385, 0.9993], ["Si", 0.329, 0.6694, 0.0015], ["Si", 0.3263, 0.1649, 0.0016], ["Si", 0.4921, 0.5026, 0.0021], ["Si", 0.6598, 0.8343, 0.0018], ["Si", 0.5021, 0.002, 0.9987], ["Si", 0.6642, 0.3418, 0.0001], ["Si", 0.8315, 0.6787, 0.9981], ["Si", 0.8311, 0.1678, 0.9998], ["C", 0.1597, 0.6659, 0.0129], ["C", 0.3324, 0.0006, 0.0131], ["C", 0.1632, 0.1712, 0.0138], ["C", 0.3268, 0.5016, 0.0148], ["C", 0.496, 0.836, 0.0154], ["C", 0.4932, 0.3334, 0.0138], ["C", 0.6619, 0.6686, 0.0142], ["C", 0.83, 0.9996, 0.0144], ["C", 0.665, 0.1726, 0.013], ["C", 0.8264, 0.5083, 0.0142], ["C", 0.0015, 0.8369, 0.014], ["C", 0.9936, 0.3354, 0.0143], ["Si", 0.1651, 0.6666, 0.0558], ["Si", 0.3333, 0.9997, 0.056], ["Si", 0.166, 0.1677, 0.0564], ["Si", 0.3319, 0.5003, 0.0567], ["Si", 0.4995, 0.834, 0.0568], ["Si", 0.4991, 0.3331, 0.0566], ["Si", 0.6663, 0.667, 0.0564], ["Si", 0.8328, 0.9999, 0.0566], ["Si", 0.6667, 0.1681, 0.0557], ["Si", 0.8324, 0.5016, 0.0561], ["Si", 0.0004, 0.8332, 0.0562], ["Si", 0.9989, 0.3338, 0.0561], ["C", 0.1667, 0.5, 0.0702], ["C", 0.3333, 0.8333, 0.0702], ["C", 0.1667, 1.0, 0.0702], ["C", 0.3333, 0.3333, 0.0702], ["C", 0.5, 0.6667, 0.0702], ["C", 0.5, 0.1667, 0.0702], ["C", 0.6667, 0.5, 0.0702], ["C", 0.8333, 0.8333, 0.0702], ["C", 0.6667, 1.0, 0.0702], ["C", 0.8333, 0.3333, 0.0702], ["C", 0.0, 0.6667, 0.0702], ["C", 0.0, 0.1667, 0.0702], ["Si", 0.1667, 0.5, 0.1125], ["Si", 0.3333, 0.8333, 0.1125], ["Si", 0.1667, 1.0, 0.1125], ["Si", 0.3333, 0.3333, 0.1125], ["Si", 0.5, 0.6667, 0.1125], ["Si", 0.5, 0.1667, 0.1125], ["Si", 0.6667, 0.5, 0.1125], ["Si", 0.8333, 0.8333, 0.1125], ["Si", 0.6667, 1.0, 0.1125], ["Si", 0.8333, 0.3333, 0.1125], ["Si", 0.0, 0.6667, 0.1125], ["Si", 0.0, 0.1667, 0.1125], ["C", 0.1667, 0.6667, 0.1266], ["C", 0.3333, 0.0, 0.1266], ["C", 0.1667, 0.1667, 0.1266], ["C", 0.3333, 0.5, 0.1266], ["C", 0.5, 0.8333, 0.1266], ["C", 0.5, 0.3333, 0.1266], ["C", 0.6667, 0.6667, 0.1266], ["C", 0.8333, 0.0, 0.1266], ["C", 0.6667, 0.1667, 0.1266], ["C", 0.8333, 0.5, 0.1266], ["C", 0.0, 0.8333, 0.1266], ["C", 0.0, 0.3333, 0.1266], ["Si", 0.1667, 0.6667, 0.1688], ["Si", 0.3333, 0.0, 0.1688], ["Si", 0.1667, 0.1667, 0.1688], ["Si", 0.3333, 0.5, 0.1688], ["Si", 0.5, 0.8333, 0.1688], ["Si", 0.5, 0.3333, 0.1688], ["Si", 0.6667, 0.6667, 0.1688], ["Si", 0.8333, 0.0, 0.1688], ["Si", 0.6667, 0.1667, 0.1688], ["Si", 0.8333, 0.5, 0.1688], ["Si", 0.0, 0.8333, 0.1688], ["Si", 0.0, 0.3333, 0.1688], ["C", 1.0, 0.5, 0.1828], ["C", 0.1667, 0.8333, 0.1828], ["C", 0.0, 0.0, 0.1828], ["C", 0.1667, 0.3333, 0.1828], ["C", 0.3333, 0.6667, 0.1828], ["C", 0.3333, 0.1667, 0.1828], ["C", 0.5, 0.5, 0.1828], ["C", 0.6667, 0.8333, 0.1828], ["C", 0.5, 1.0, 0.1828], ["C", 0.6667, 0.3333, 0.1828], ["C", 0.8333, 0.6667, 0.1828], ["C", 0.8333, 0.1667, 0.1828], ["Si", 1.0, 0.5, 0.2251], ["Si", 0.1667, 0.8333, 0.2251], ["Si", 0.0, 0.0, 0.2251], ["Si", 0.1667, 0.3333, 0.2251], ["Si", 0.3333, 0.6667, 0.2251], ["Si", 0.3333, 0.1667, 0.2251], ["Si", 0.5, 0.5, 0.2251], ["Si", 0.6667, 0.8333, 0.2251], ["Si", 0.5, 1.0, 0.2251], ["Si", 0.6667, 0.3333, 0.2251], ["Si", 0.8333, 0.6667, 0.2251], ["Si", 0.8333, 0.1667, 0.2251], ["C", 0.1667, 0.6667, 0.2392], ["C", 0.3333, 0.0, 0.2392], ["C", 0.1667, 0.1667, 0.2392], ["C", 0.3333, 0.5, 0.2392], ["C", 0.5, 0.8333, 0.2392], ["C", 0.5, 0.3333, 0.2392], ["C", 0.6667, 0.6667, 0.2392], ["C", 0.8333, 0.0, 0.2392], ["C", 0.6667, 0.1667, 0.2392], ["C", 0.8333, 0.5, 0.2392], ["C", 0.0, 0.8333, 0.2392], ["C", 0.0, 0.3333, 0.2392], ["H", 0.1667, 0.6667, 0.2631], ["H", 0.3333, 0.0, 0.2631], ["H", 0.1667, 0.1667, 0.2631], ["H", 0.3333, 0.5, 0.2631], ["H", 0.5, 0.8333, 0.2631], ["H", 0.5, 0.3333, 0.2631], ["H", 0.6667, 0.6667, 0.2631], ["H", 0.8333, 0.0, 0.2631], ["H", 0.6667, 0.1667, 0.2631], ["H", 0.8333, 0.5, 0.2631], ["H", 0.0, 0.8333, 0.2631], ["H", 0.0, 0.3333, 0.2631], ["O", 0.2936, 0.5054, 0.8761], ["O", 0.8903, 0.9068, 0.8618], ["O", 0.3216, 0.1636, 0.9627], ["O", 0.704, 0.7313, 0.8132], ["O", 0.555, 0.0882, 0.8385], ["O", 0.6747, 0.129, 0.9144], ["Al", 0.508, 0.8965, 0.8379], ["Si", 0.7971, 0.2287, 0.8917], ["O", 0.6475, 0.8296, 0.9645], ["Al", 0.7035, 0.5192, 0.7252], ["Al", 0.8611, 0.5271, 0.8712], ["O", 0.9705, 0.142, 0.6962], ["Al", 0.0023, 0.449, 0.8263], ["O", 0.0938, 0.3524, 0.74], ["O", 0.2811, 0.8817, 0.7892], ["O", 0.4955, 0.1746, 0.6931], ["Al", 0.5977, 0.4977, 0.8976], ["O", 0.4788, 0.3318, 0.9114], ["O", 0.5632, 0.7901, 0.7087], ["O", 0.0128, 0.9974, 0.9646], ["Al", 0.7479, 0.2899, 0.7669], ["O", 0.5744, 0.6309, 0.9149], ["O", 0.3219, 0.1364, 0.8067], ["Al", 0.5136, 0.1964, 0.8146], ["O", 0.8394, 0.3333, 0.6921], ["O", 0.947, 0.4914, 0.7515], ["N", 0.9485, 0.4795, 0.9621], ["O", 0.4867, 0.9098, 0.7468], ["O", 0.8025, 0.1186, 0.8662], ["Al", 0.4703, 0.6548, 0.8847], ["O", 0.1871, 0.8513, 0.9609], ["Si", 0.1624, 0.9676, 0.7261], ["O", 0.828, 0.1467, 0.964], ["O", 0.3529, 0.1747, 0.6486], ["O", 0.1785, 0.1803, 0.8675], ["Al", 0.3345, 0.5044, 0.6672], ["O", 0.562, 0.1484, 0.781], ["Al", 0.506, 0.3326, 0.6683], ["O", 0.2334, 0.8221, 0.898], ["O", 0.8378, 0.6314, 0.6498], ["O", 0.8143, 0.167, 0.6466], ["Al", 0.6322, 0.5533, 0.8296], ["O", 0.8123, 0.6091, 0.8424], ["Al", 0.9239, 0.2592, 0.7164], ["Al", 0.6643, 0.9635, 0.7325], ["O", 0.549, 0.3811, 0.812], ["O", 0.7833, 0.17, 0.7437], ["O", 0.2827, 0.2659, 0.7039], ["Al", 0.1045, 0.4945, 0.7621], ["O", 0.3696, 0.8545, 0.6933], ["Al", 0.139, 0.1651, 0.6765], ["N", 0.1835, 0.3338, 0.653], ["Al", 0.4153, 0.0049, 0.7628], ["O", 0.5783, 0.8255, 0.8654], ["Al", 0.18, 0.9497, 0.8093], ["Al", 0.2991, 0.7225, 0.7933], ["O", 0.0388, 0.9865, 0.7417], ["Al", 0.9045, 0.7994, 0.8323], ["Al", 0.8897, 0.8573, 0.7615], ["Al", 0.8209, 0.5288, 0.9454], ["O", 0.6491, 0.3692, 0.963], ["O", 0.053, 0.9453, 0.9137], ["Al", 0.3351, 0.989, 0.6734], ["O", 0.5193, 0.9938, 0.9629], ["Al", 0.0414, 0.4024, 0.9422], ["N", 0.6794, 0.348, 0.6517], ["Al", 0.6748, 0.1878, 0.6741], ["O", 0.4818, 0.7786, 0.8037], ["Al", 0.2193, 0.3439, 0.8513], ["Al", 0.4736, 0.3341, 0.9488], ["Al", 0.4493, 0.2672, 0.7259], ["Al", 0.8771, 0.8666, 0.9378], ["Al", 0.1135, 0.4771, 0.8835], ["O", 0.4767, 0.4966, 0.9649], ["N", 0.049, 0.5885, 0.8619], ["O", 0.9907, 0.0254, 0.65], ["N", 0.8349, 0.6967, 0.9597], ["Al", 0.7593, 0.9409, 0.8777], ["O", 0.2765, 0.6496, 0.755], ["O", 0.8279, 0.6752, 0.7477], ["O", 0.2052, 0.8606, 0.6483], ["O", 0.7822, 0.9402, 0.9173], ["Si", 0.1805, 0.7735, 0.8637], ["O", 0.6875, 0.0374, 0.6924], ["Al", 0.1666, 0.9962, 0.9456], ["O", 0.7065, 0.9832, 0.8183], ["O", 0.3821, 0.678, 0.6499], ["Si", 0.8483, 0.4896, 0.6674], ["O", 0.0569, 0.3542, 0.8504], ["O", 0.1834, 0.0078, 0.6911], ["O", 0.2959, 0.3935, 0.8163], ["O", 0.1448, 0.346, 0.9633], ["O", 0.1572, 0.5572, 0.9201], ["O", 0.3758, 0.3564, 0.7557], ["O", 0.7841, 0.5409, 0.9057], ["O", 0.643, 0.3585, 0.7462], ["Al", 0.2706, 0.3894, 0.7279], ["Si", 0.6591, 0.8445, 0.7957], ["Al", 0.3851, 0.7404, 0.722], ["O", 0.5114, 0.0139, 0.6494], ["Al", 0.0805, 0.9997, 0.8746], ["N", 0.7352, 0.8858, 0.7625], ["O", 0.9913, 0.8768, 0.797], ["O", 0.4414, 0.7559, 0.916], ["O", 0.3205, 0.5453, 0.7054], ["O", 0.7715, 0.337, 0.8702], ["Al", 0.3687, 0.3194, 0.7941], ["Al", 0.4956, 0.6735, 0.9452], ["Al", 0.7529, 0.1616, 0.8297], ["O", 0.3159, 0.7919, 0.8422], ["O", 0.3265, 0.0784, 0.7419], ["O", 0.4838, 0.4801, 0.6502], ["O", 0.3407, 0.6748, 0.965], ["O", 0.6813, 0.8714, 0.6503], ["N", 0.8326, 0.3224, 0.8065], ["N", 0.1129, 0.8783, 0.848], ["Al", 0.5267, 0.8606, 0.6739], ["O", 0.8587, 0.5702, 0.7008], ["O", 0.5505, 0.4377, 0.7031], ["Al", 0.8371, 0.0389, 0.6679], ["O", 0.9597, 0.3219, 0.9067], ["Al", 0.6778, 0.0149, 0.9424], ["Al", 0.9697, 0.6459, 0.7329], ["Al", 0.2766, 0.7407, 0.9286], ["O", 0.1374, 0.5549, 0.8004], ["O", 0.1313, 0.804, 0.7324], ["O", 0.9912, 0.5068, 0.6494], ["O", 0.5519, 0.5467, 0.8634]]}, "structure_after_r2scan": {"lattice_angstrom": [[9.228, 5.328, 0.0], [-9.228, 5.328, 0.0], [0.0, 0.0, 44.748]], "sites_fractional": [["Si", 0.0029, 0.5008, 0.6123], ["Si", 0.1755, 0.8355, 0.613], ["Si", 0.0021, 0.001, 0.6121], ["Si", 0.1687, 0.3286, 0.6152], ["Si", 0.3425, 0.6666, 0.6129], ["Si", 0.3369, 0.1654, 0.6114], ["Si", 0.5002, 0.4958, 0.6129], ["Si", 0.6718, 0.8369, 0.6124], ["Si", 0.5029, 0.0008, 0.6116], ["Si", 0.6721, 0.3351, 0.6121], ["Si", 0.8367, 0.6641, 0.6124], ["Si", 0.8338, 0.1678, 0.6108], ["C", 0.1725, 0.6658, 0.5995], ["C", 0.3381, 0.0013, 0.5974], ["C", 0.1692, 0.1648, 0.5985], ["C", 0.335, 0.4976, 0.5989], ["C", 0.5042, 0.8347, 0.5984], ["C", 0.5042, 0.3337, 0.5983], ["C", 0.6684, 0.6664, 0.6001], ["C", 0.8363, 0.0008, 0.5976], ["C", 0.6677, 0.1677, 0.5978], ["C", 0.8367, 0.4998, 0.5972], ["C", 0.0033, 0.833, 0.5997], ["C", 0.0035, 0.3338, 0.5992], ["Si", 0.1678, 0.6661, 0.5568], ["Si", 0.3341, 0.0003, 0.5559], ["Si", 0.1669, 0.1664, 0.5564], ["Si", 0.333, 0.4991, 0.5567], ["Si", 0.5004, 0.8334, 0.5562], ["Si", 0.5008, 0.3335, 0.5561], ["Si", 0.6666, 0.6665, 0.5568], ["Si", 0.8338, 1.0, 0.5559], ["Si", 0.6664, 0.1671, 0.5559], ["Si", 0.8337, 0.4996, 0.5558], ["Si", 0.0007, 0.8333, 0.5568], ["Si", 0.0012, 0.3337, 0.5567], ["C", 0.1667, 0.5, 0.5422], ["C", 0.3333, 0.8333, 0.5422], ["C", 0.1667, 1.0, 0.5422], ["C", 0.3333, 0.3333, 0.5422], ["C", 0.5, 0.6667, 0.5422], ["C", 0.5, 0.1667, 0.5422], ["C", 0.6667, 0.5, 0.5422], ["C", 0.8333, 0.8333, 0.5422], ["C", 0.6667, 1.0, 0.5422], ["C", 0.8333, 0.3333, 0.5422], ["C", 0.0, 0.6667, 0.5422], ["C", 0.0, 0.1667, 0.5422], ["Si", 0.1667, 0.5, 0.4999], ["Si", 0.3333, 0.8333, 0.4999], ["Si", 0.1667, 1.0, 0.4999], ["Si", 0.3333, 0.3333, 0.4999], ["Si", 0.5, 0.6667, 0.4999], ["Si", 0.5, 0.1667, 0.4999], ["Si", 0.6667, 0.5, 0.4999], ["Si", 0.8333, 0.8333, 0.4999], ["Si", 0.6667, 1.0, 0.4999], ["Si", 0.8333, 0.3333, 0.4999], ["Si", 0.0, 0.6667, 0.4999], ["Si", 0.0, 0.1667, 0.4999], ["C", 0.1667, 0.6667, 0.4858], ["C", 0.3333, 0.0, 0.4858], ["C", 0.1667, 0.1667, 0.4858], ["C", 0.3333, 0.5, 0.4858], ["C", 0.5, 0.8333, 0.4858], ["C", 0.5, 0.3333, 0.4858], ["C", 0.6667, 0.6667, 0.4858], ["C", 0.8333, 0.0, 0.4858], ["C", 0.6667, 0.1667, 0.4858], ["C", 0.8333, 0.5, 0.4858], ["C", 0.0, 0.8333, 0.4858], ["C", 0.0, 0.3333, 0.4858], ["Si", 0.1667, 0.6667, 0.4436], ["Si", 0.3333, 0.0, 0.4436], ["Si", 0.1667, 0.1667, 0.4436], ["Si", 0.3333, 0.5, 0.4436], ["Si", 0.5, 0.8333, 0.4436], ["Si", 0.5, 0.3333, 0.4436], ["Si", 0.6667, 0.6667, 0.4436], ["Si", 0.8333, 0.0, 0.4436], ["Si", 0.6667, 0.1667, 0.4436], ["Si", 0.8333, 0.5, 0.4436], ["Si", 0.0, 0.8333, 0.4436], ["Si", 0.0, 0.3333, 0.4436], ["C", 1.0, 0.5, 0.4297], ["C", 0.1667, 0.8333, 0.4297], ["C", 0.0, 0.0, 0.4297], ["C", 0.1667, 0.3333, 0.4297], ["C", 0.3333, 0.6667, 0.4297], ["C", 0.3333, 0.1667, 0.4297], ["C", 0.5, 0.5, 0.4297], ["C", 0.6667, 0.8333, 0.4297], ["C", 0.5, 1.0, 0.4297], ["C", 0.6667, 0.3333, 0.4297], ["C", 0.8333, 0.6667, 0.4297], ["C", 0.8333, 0.1667, 0.4297], ["Si", 1.0, 0.5, 0.3873], ["Si", 0.1667, 0.8333, 0.3873], ["Si", 0.0, 0.0, 0.3873], ["Si", 0.1667, 0.3333, 0.3873], ["Si", 0.3333, 0.6667, 0.3873], ["Si", 0.3333, 0.1667, 0.3873], ["Si", 0.5, 0.5, 0.3873], ["Si", 0.6667, 0.8333, 0.3873], ["Si", 0.5, 1.0, 0.3873], ["Si", 0.6667, 0.3333, 0.3873], ["Si", 0.8333, 0.6667, 0.3873], ["Si", 0.8333, 0.1667, 0.3873], ["C", 0.1667, 0.6667, 0.3733], ["C", 0.3333, 0.0, 0.3733], ["C", 0.1667, 0.1667, 0.3733], ["C", 0.3333, 0.5, 0.3733], ["C", 0.5, 0.8333, 0.3733], ["C", 0.5, 0.3333, 0.3733], ["C", 0.6667, 0.6667, 0.3733], ["C", 0.8333, 0.0, 0.3733], ["C", 0.6667, 0.1667, 0.3733], ["C", 0.8333, 0.5, 0.3733], ["C", 0.0, 0.8333, 0.3733], ["C", 0.0, 0.3333, 0.3733], ["H", 0.1667, 0.6667, 0.3493], ["H", 0.3333, 0.0, 0.3493], ["H", 0.1667, 0.1667, 0.3493], ["H", 0.3333, 0.5, 0.3493], ["H", 0.5, 0.8333, 0.3493], ["H", 0.5, 0.3333, 0.3493], ["H", 0.6667, 0.6667, 0.3493], ["H", 0.8333, 0.0, 0.3493], ["H", 0.6667, 0.1667, 0.3493], ["H", 0.8333, 0.5, 0.3493], ["H", 0.0, 0.8333, 0.3493], ["H", 0.0, 0.3333, 0.3493], ["Si", 0.9877, 0.4951, 0.9985], ["Si", 0.1668, 0.833, 0.9993], ["Si", 0.9984, 0.999, 0.0013], ["Si", 0.1592, 0.3331, 0.9994], ["Si", 0.3294, 0.6665, 0.0004], ["Si", 0.327, 0.1619, 0.0019], ["Si", 0.4926, 0.4992, 0.0019], ["Si", 0.659, 0.8303, 0.0014], ["Si", 0.5031, 0.9993, 0.9988], ["Si", 0.6657, 0.3383, 0.0003], ["Si", 0.8328, 0.6744, 0.9978], ["Si", 0.8324, 0.1664, 0.9994], ["C", 0.161, 0.664, 0.0126], ["C", 0.3343, 0.9992, 0.0135], ["C", 0.1636, 0.1673, 0.014], ["C", 0.3275, 0.499, 0.0144], ["C", 0.4957, 0.8322, 0.015], ["C", 0.4944, 0.3312, 0.0138], ["C", 0.6626, 0.6656, 0.0138], ["C", 0.8297, 0.9973, 0.0136], ["C", 0.6665, 0.1702, 0.0131], ["C", 0.8288, 0.5051, 0.0139], ["C", 0.0004, 0.8343, 0.0142], ["C", 0.9952, 0.3326, 0.0143], ["Si", 0.1653, 0.666, 0.0556], ["Si", 0.3338, 0.9995, 0.0561], ["Si", 0.1659, 0.1668, 0.0564], ["Si", 0.3318, 0.4999, 0.0564], ["Si", 0.4991, 0.8331, 0.0566], ["Si", 0.499, 0.3327, 0.0566], ["Si", 0.6663, 0.6665, 0.0562], ["Si", 0.8327, 0.9994, 0.0562], ["Si", 0.6671, 0.1677, 0.0558], ["Si", 0.8329, 0.5013, 0.0559], ["Si", 0.9999, 0.8327, 0.0561], ["Si", 0.9989, 0.3333, 0.056], ["C", 0.1667, 0.5, 0.0702], ["C", 0.3333, 0.8333, 0.0702], ["C", 0.1667, 1.0, 0.0702], ["C", 0.3333, 0.3333, 0.0702], ["C", 0.5, 0.6667, 0.0702], ["C", 0.5, 0.1667, 0.0702], ["C", 0.6667, 0.5, 0.0702], ["C", 0.8333, 0.8333, 0.0702], ["C", 0.6667, 1.0, 0.0702], ["C", 0.8333, 0.3333, 0.0702], ["C", 0.0, 0.6667, 0.0702], ["C", 0.0, 0.1667, 0.0702], ["Si", 0.1667, 0.5, 0.1125], ["Si", 0.3333, 0.8333, 0.1125], ["Si", 0.1667, 1.0, 0.1125], ["Si", 0.3333, 0.3333, 0.1125], ["Si", 0.5, 0.6667, 0.1125], ["Si", 0.5, 0.1667, 0.1125], ["Si", 0.6667, 0.5, 0.1125], ["Si", 0.8333, 0.8333, 0.1125], ["Si", 0.6667, 1.0, 0.1125], ["Si", 0.8333, 0.3333, 0.1125], ["Si", 0.0, 0.6667, 0.1125], ["Si", 0.0, 0.1667, 0.1125], ["C", 0.1667, 0.6667, 0.1266], ["C", 0.3333, 0.0, 0.1266], ["C", 0.1667, 0.1667, 0.1266], ["C", 0.3333, 0.5, 0.1266], ["C", 0.5, 0.8333, 0.1266], ["C", 0.5, 0.3333, 0.1266], ["C", 0.6667, 0.6667, 0.1266], ["C", 0.8333, 0.0, 0.1266], ["C", 0.6667, 0.1667, 0.1266], ["C", 0.8333, 0.5, 0.1266], ["C", 0.0, 0.8333, 0.1266], ["C", 0.0, 0.3333, 0.1266], ["Si", 0.1667, 0.6667, 0.1688], ["Si", 0.3333, 0.0, 0.1688], ["Si", 0.1667, 0.1667, 0.1688], ["Si", 0.3333, 0.5, 0.1688], ["Si", 0.5, 0.8333, 0.1688], ["Si", 0.5, 0.3333, 0.1688], ["Si", 0.6667, 0.6667, 0.1688], ["Si", 0.8333, 0.0, 0.1688], ["Si", 0.6667, 0.1667, 0.1688], ["Si", 0.8333, 0.5, 0.1688], ["Si", 0.0, 0.8333, 0.1688], ["Si", 0.0, 0.3333, 0.1688], ["C", 1.0, 0.5, 0.1828], ["C", 0.1667, 0.8333, 0.1828], ["C", 0.0, 0.0, 0.1828], ["C", 0.1667, 0.3333, 0.1828], ["C", 0.3333, 0.6667, 0.1828], ["C", 0.3333, 0.1667, 0.1828], ["C", 0.5, 0.5, 0.1828], ["C", 0.6667, 0.8333, 0.1828], ["C", 0.5, 1.0, 0.1828], ["C", 0.6667, 0.3333, 0.1828], ["C", 0.8333, 0.6667, 0.1828], ["C", 0.8333, 0.1667, 0.1828], ["Si", 1.0, 0.5, 0.2251], ["Si", 0.1667, 0.8333, 0.2251], ["Si", 0.0, 0.0, 0.2251], ["Si", 0.1667, 0.3333, 0.2251], ["Si", 0.3333, 0.6667, 0.2251], ["Si", 0.3333, 0.1667, 0.2251], ["Si", 0.5, 0.5, 0.2251], ["Si", 0.6667, 0.8333, 0.2251], ["Si", 0.5, 1.0, 0.2251], ["Si", 0.6667, 0.3333, 0.2251], ["Si", 0.8333, 0.6667, 0.2251], ["Si", 0.8333, 0.1667, 0.2251], ["C", 0.1667, 0.6667, 0.2392], ["C", 0.3333, 0.0, 0.2392], ["C", 0.1667, 0.1667, 0.2392], ["C", 0.3333, 0.5, 0.2392], ["C", 0.5, 0.8333, 0.2392], ["C", 0.5, 0.3333, 0.2392], ["C", 0.6667, 0.6667, 0.2392], ["C", 0.8333, 0.0, 0.2392], ["C", 0.6667, 0.1667, 0.2392], ["C", 0.8333, 0.5, 0.2392], ["C", 0.0, 0.8333, 0.2392], ["C", 0.0, 0.3333, 0.2392], ["H", 0.1667, 0.6667, 0.2631], ["H", 0.3333, 0.0, 0.2631], ["H", 0.1667, 0.1667, 0.2631], ["H", 0.3333, 0.5, 0.2631], ["H", 0.5, 0.8333, 0.2631], ["H", 0.5, 0.3333, 0.2631], ["H", 0.6667, 0.6667, 0.2631], ["H", 0.8333, 0.0, 0.2631], ["H", 0.6667, 0.1667, 0.2631], ["H", 0.8333, 0.5, 0.2631], ["H", 0.0, 0.8333, 0.2631], ["H", 0.0, 0.3333, 0.2631], ["O", 0.2931, 0.4736, 0.8752], ["O", 0.8898, 0.8775, 0.8617], ["O", 0.3228, 0.1604, 0.963], ["O", 0.7014, 0.6975, 0.8126], ["O", 0.5523, 0.0532, 0.8376], ["O", 0.6644, 0.0967, 0.9125], ["Al", 0.5073, 0.8629, 0.8374], ["Si", 0.7888, 0.1976, 0.8902], ["O", 0.6462, 0.823, 0.9638], ["Al", 0.7059, 0.4902, 0.726], ["Al", 0.8615, 0.4976, 0.8709], ["O", 0.9714, 0.1179, 0.6964], ["Al", 0.0002, 0.4146, 0.8258], ["O", 0.0973, 0.3254, 0.7408], ["O", 0.2761, 0.8502, 0.7888], ["O", 0.4953, 0.1571, 0.6925], ["Al", 0.6046, 0.477, 0.8974], ["O", 0.4814, 0.3149, 0.912], ["O", 0.5617, 0.7674, 0.7075], ["O", 0.0125, 0.9929, 0.9641], ["Al", 0.7414, 0.2528, 0.767], ["O", 0.5851, 0.6141, 0.914], ["O", 0.3179, 0.1047, 0.8063], ["Al", 0.5083, 0.1625, 0.8149], ["O", 0.8412, 0.3019, 0.6964], ["O", 0.953, 0.4695, 0.7499], ["N", 0.9523, 0.4702, 0.9614], ["O", 0.4865, 0.8844, 0.7465], ["O", 0.7979, 0.0885, 0.8651], ["Al", 0.4711, 0.6223, 0.8834], ["O", 0.1833, 0.8524, 0.9625], ["Si", 0.1621, 0.944, 0.7254], ["O", 0.834, 0.1508, 0.9629], ["O", 0.3512, 0.1678, 0.6483], ["O", 0.1808, 0.149, 0.8655], ["Al", 0.3337, 0.4921, 0.667], ["O", 0.557, 0.1165, 0.7812], ["Al", 0.5018, 0.3183, 0.669], ["O", 0.2262, 0.7834, 0.8976], ["O", 0.8333, 0.6388, 0.6486], ["O", 0.813, 0.1556, 0.647], ["Al", 0.6313, 0.5206, 0.8291], ["O", 0.8118, 0.578, 0.8419], ["Al", 0.9249, 0.2306, 0.7184], ["Al", 0.6639, 0.9348, 0.7324], ["O", 0.5468, 0.348, 0.8118], ["O", 0.7829, 0.1338, 0.7454], ["O", 0.2872, 0.2501, 0.7026], ["Al", 0.1061, 0.4696, 0.7618], ["O", 0.3692, 0.8349, 0.6931], ["Al", 0.1406, 0.1512, 0.6757], ["N", 0.1829, 0.3233, 0.6527], ["Al", 0.4103, 0.9743, 0.7627], ["O", 0.5801, 0.7944, 0.8646], ["Al", 0.1763, 0.9183, 0.8091], ["Al", 0.2963, 0.6922, 0.794], ["O", 0.0373, 0.958, 0.7418], ["Al", 0.9014, 0.7681, 0.8323], ["Al", 0.8884, 0.8262, 0.7614], ["Al", 0.8257, 0.5197, 0.9455], ["O", 0.6515, 0.3634, 0.9631], ["O", 0.0588, 0.9316, 0.9138], ["Al", 0.3375, 0.9706, 0.6736], ["O", 0.5267, 0.9933, 0.9634], ["Al", 0.0242, 0.3674, 0.9426], ["N", 0.6822, 0.3445, 0.6521], ["Al", 0.6853, 0.1816, 0.6761], ["O", 0.4795, 0.7456, 0.8033], ["Al", 0.2206, 0.3138, 0.8503], ["Al", 0.4759, 0.3269, 0.9492], ["Al", 0.4503, 0.2426, 0.7258], ["Al", 0.884, 0.8553, 0.9374], ["Al", 0.1101, 0.4399, 0.883], ["O", 0.4776, 0.4897, 0.9644], ["N", 0.0477, 0.5537, 0.8612], ["O", 0.9914, 0.0163, 0.649], ["N", 0.8369, 0.687, 0.9593], ["Al", 0.7593, 0.9131, 0.8777], ["O", 0.2785, 0.6246, 0.7552], ["O", 0.832, 0.6464, 0.7474], ["O", 0.2056, 0.8501, 0.6478], ["O", 0.7876, 0.9253, 0.917], ["Si", 0.177, 0.7385, 0.8629], ["O", 0.6841, 0.0161, 0.6922], ["Al", 0.1691, 0.9942, 0.9462], ["O", 0.7048, 0.9496, 0.817], ["O", 0.3819, 0.6665, 0.6495], ["Si", 0.8429, 0.502, 0.6638], ["O", 0.056, 0.3201, 0.8498], ["O", 0.1845, 0.9903, 0.6908], ["O", 0.2966, 0.366, 0.8154], ["O", 0.1423, 0.3295, 0.9635], ["O", 0.1515, 0.5163, 0.9195], ["O", 0.3767, 0.3288, 0.7553], ["O", 0.7899, 0.5204, 0.9054], ["O", 0.6426, 0.3269, 0.746], ["Al", 0.2741, 0.3683, 0.7279], ["Si", 0.656, 0.8097, 0.7948], ["Al", 0.3849, 0.7176, 0.7218], ["O", 0.5079, 0.0006, 0.6492], ["Al", 0.0815, 0.9702, 0.8741], ["N", 0.73, 0.8484, 0.7614], ["O", 0.9885, 0.846, 0.7971], ["O", 0.436, 0.7196, 0.9135], ["O", 0.3197, 0.5247, 0.7056], ["O", 0.7643, 0.3081, 0.8696], ["Al", 0.3672, 0.2884, 0.7937], ["Al", 0.5031, 0.6601, 0.944], ["Al", 0.7497, 0.1262, 0.828], ["O", 0.3139, 0.7585, 0.8414], ["O", 0.3265, 0.0527, 0.7414], ["O", 0.4849, 0.4715, 0.6504], ["O", 0.3427, 0.6682, 0.9636], ["O", 0.6815, 0.8606, 0.6494], ["N", 0.8325, 0.2889, 0.8056], ["N", 0.1102, 0.8444, 0.8478], ["Al", 0.528, 0.8464, 0.6738], ["O", 0.8563, 0.5499, 0.6992], ["O", 0.553, 0.4184, 0.7041], ["Al", 0.8367, 0.0254, 0.6678], ["O", 0.9492, 0.2888, 0.906], ["Al", 0.6806, 0.0055, 0.9433], ["Al", 0.9741, 0.6209, 0.7312], ["Al", 0.2719, 0.6983, 0.9263], ["O", 0.1343, 0.5249, 0.8001], ["O", 0.1339, 0.7805, 0.7302], ["O", 0.984, 0.5049, 0.649], ["O", 0.5518, 0.5157, 0.863]]}, "definitions": "The barrier for holes is the channel's valence edge less the insulator's, and that for electrons is the insulator's conduction edge less the channel's. By our own rule, the glass's valence edge passes over one filled level for every 20 anions, which in oxides usually puts it 0.2 to 0.7 eV under the highest, and with nitrogen can put it further. Its conduction edge passes over up to as many empty levels that are spread over fewer than ten atoms.", "notes_on_the_results": {"known_limit": "Against 12 measured cases on GaN and SiC, ten of this method's conduction edges were within about 0.8 eV, as often high as low. MgO's was about 3 eV too low, and that of an oxide of Al and Ti 1.5 eV too high. So a change in the barrier for electrons between insulators was no better than predicting none. "}, "run_times": ["r²SCAN and HSE06 on the channel's crystal (8 atoms): 8 s on 16 vCPUs (Intel Xeon).", "melt, quench and vibrations of the glass with PET-MAD, 6 runs (124 atoms): 2,139 to 3,249 s each on 4 vCPUs (AMD EPYC).", "r²SCAN relaxation of the glass in the DFT code, 6 runs (124 atoms): 115 to 525 s each on 16 vCPUs (AMD EPYC, Intel Xeon).", "levels of the glass in the DFT code, once with HSE06 and twice with dielectric-dependent PBE0, 6 runs (124 atoms): 134 to 297 s each on 16 vCPUs (AMD EPYC).", "melt and quench of the insulator on the channel with PET-MAD, 10 runs (296 atoms): 666 to 1,850 s each on 16 vCPUs (AMD EPYC, Intel Xeon).", "r²SCAN relaxation of the stack in the DFT code, 10 runs (392 atoms): 153 to 398 s each on 16 vCPUs (AMD EPYC, Intel Xeon)."]}